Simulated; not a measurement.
{"formula": "PtB", "space_group": "P-1", "property": "optical response and colour of a metal", "method": {"name": "r²SCAN", "program": "dft", "known_error": "In our tests on 21 metals, its reflectance near 633 nm missed the measured one by 4 percentage points in the median, but by 19 to 28 in copper, TiN and AuAl₂, and in an earlier test by 38 in VN."}, "notes": ["The spectrum is that of independent particles, without local fields or spin–orbit coupling. The free electrons' damping isn't calculated, but taken as 0.1 eV. The transitions between bands are smeared by 0.1 eV, and their lifetimes, which would smooth peaks and dips, are left out.", "A reflectance is a flat surface's at normal incidence, and the colour is that of its mirror reflection in daylight. They and ε are means over polarisations. The film is free-standing and has that mean ε, and the sunlight is AM1.5G. The sphere is far smaller than the wavelength, and a value for a range is a mean over photon energy.", "The lowest plasmon is taken as the first energy at which ε₁ rises through zero with an ε₂ under 2, or under 5 if that zero is sharp. The strongest peak of energy loss can lie far higher. Over 8 eV ε₁ often grazes zero, so the plasmon can be many eV wide, and another zero could have counted. Its energy hasn't been tested against measurement."], "caution": "The crystal's structure or ground state is in some doubt; see the notes after the results.", "structure": {"cell": {"a": 3.36, "b": 3.521, "c": 4.315, "alpha": 91.05, "beta": 105.99, "gamma": 105.72}, "sites": [["Pt", "2i", 0.1881, 0.217, 0.2902], ["B", "2i", 0.2428, 0.4025, 0.8163]], "relaxed_in": "r²SCAN", "starting_structure": "a calculated one from the Alexandria database"}, "values": {"unscreened_plasma_energy_of_free_electrons_eV": 5.48, "least_unscreened_plasma_energy_over_polarisations_eV": 4.37, "polarisation_of_plasmon_and_onset": "in the direction in which the crystal conducts best", "lowest_plasmon_eV": 23.47, "interband_onset_eV": 0.43, "reflectance_percent": {"450 nm": 43, "550 nm": 45, "633 nm": 45, "650 nm": 44}, "permittivity_at_633_nm": {"ε1": 16, "ε2": 16}, "interband_ε2": {"0.5 eV": 2.0, "0.75 eV": 2.6, "1 eV": 3.0, "1.25 eV": 4.3, "1.5 eV": 5.6, "2 eV": 17, "3 eV": 16, "5 eV": 11}, "colour_CIELAB": {"L*": 73, "a*": 1, "b*": 1, "C*": 2}, "sunlight_absorbed_by_an_opaque_piece_percent": 51, "daylight_through_a_10_nm_film_percent": 26, "width_of_hyperbolic_range_eV": 0.21, "absorption_of_a_small_sphere_in_water_um2_per_um3": {"400 to 700 nm": 9.5, "700 to 1350 nm": 8.3}, "mean_interband_ε2_from_800_to_2500_nm": 3.6}, "ground_state": {"method": "r²SCAN", "program": "dft", "energy_above_hull_meV_per_atom": 62, "magnetic_order": "none"}, "notes_on_the_results": {"notes": ["The free electrons' plasma energy is 5.48 eV (6.2 at 49° from a, 5.7 at 35° from b and 4.4 nearly perpendicular to the ab plane). The plasmon is given for light polarised in the direction in which the crystal conducts best. That polarisation's ε₁ first rises through zero at 1.39 eV, but with an ε₂ of 5.3 that is too damped to count as a plasmon. The lowest zero that is sharp, or has little loss, is the plasmon at 23.47 eV.", "Up to 8 eV, the mean ε₂ of the transitions between bands has local peaks of 18 at 2.1 eV and 16 at 3.1 eV. For light polarised in the direction in which the crystal conducts best, the ε₂ of the transitions between bands first reaches 1 at 0.43 eV. A clear window, in which it stays under 1 just above the plasmon, is looked for only where the plasmon lies under 5 eV.", "At 633 nm, by axis, ε is 8.2 + 11i at 24° from a, 16 + 15i at 40° from b and 23 + 24i at 14° from c. Depending on the polarisation, the reflectance runs from 37 to 53%, a contrast of 16 points.", "Between 0.5 and 5 eV, a small sphere of it in water absorbs with its most prominent peak at 1.27 eV, where its cross-section for each volume is 14 μm² per μm³ and ε is −3.9 + 6.1i for the polarisation that absorbs most. By 5 eV that cross-section has risen further, to 41. The sphere's plasmon needs ε₁ near −3.5 and a small ε₂.", "From 1.01 eV to 1.22 eV the crystal is hyperbolic: ε₁ is negative for one polarisation and positive for another, and in both larger in size than ε₂. The loss matters least at 1.11 eV, where ε is −11 + 6.3i at 48° from a and 8.1 + 4.3i at 22° from c. Its lower end is set by the positive ε₁, and just beyond it ε is 3.9 + 4.0i at 23° from c. Its upper end is set by the negative ε₁, and just beyond it ε is −5.9 + 6.3i at 42° from a.", "The remaining notes are on the crystal's structure and ground state.", "Another structure of this formula, one from OQMD in space group P-3m1, lies 53 meV per atom below the crystal."]}, "run_times": {"this_property": ["r²SCAN single point with independent-particle optics (4 atoms, 1,320 k-points, 660-point k-mesh for the optics, 48 bands, k·p interpolation between the k-points): 83 s on 4 vCPUs (Intel Xeon)."]}}